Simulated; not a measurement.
{"formula": "MgZnSnO4", "space_group": "Imma", "property": "spin–orbit splittings at the band edges", "method": {"name": "r²SCAN with spin–orbit coupling", "program": "dft", "known_error": "In our tests on 11 semiconductors with no atom heavier than tellurium, r²SCAN's split-off energies were typically 5% under the measured ones (in Carrier and Wei, arXiv:cond-mat/0403409), while its gaps are usually too narrow, and its spin splittings have had only one test against measurement (Sakano et al., arXiv:1205.3005)."}, "notes": ["The bands, and so the gap, were made self-consistent with spin–orbit coupling, with no atom moved.", "The crystal has an inversion, which with time reversal keeps every level twofold, so no band's spins are split.", "Coordinates of k are in the reciprocal axes of the conventional cell.", "The remaining notes are on the crystal's structure and ground state.", "The gap in r²SCAN is typically 20 to 30% too narrow, by our tests."], "structure": {"cell": {"a": 6.007, "b": 6.22, "c": 8.587}, "sites": [["Mg", "4c", 0.25, 0.25, 0.25], ["Zn", "4e", 0, 0.25, 0.6409], ["Sn", "4a", 0, 0, 0], ["O", "8h", 0, 0.0193, 0.2363], ["O", "8i", 0.2337, 0.25, 0.0043]], "relaxed_in": "r²SCAN", "starting_structure": "a calculated one from the Alexandria database"}, "values": {"r²SCAN_gap_without_the_coupling_eV": 2.81, "r²SCAN_gap_with_the_coupling_eV": 2.81, "valence_top_at": "near k = (0, 0.25, 0)", "conduction_bottom_at": "Γ", "valence_spin_splitting_meV": 0, "valence_spin_splitting_coefficient_α_eV_Å": 0, "conduction_spin_splitting_meV": 0, "conduction_spin_splitting_coefficient_α_eV_Å": 0}, "ground_state": {"method": "r²SCAN", "program": "dft", "energy_above_hull_meV_per_atom": 0, "magnetic_order": "none"}, "notes_on_the_results": {"notes": ["Without the coupling, neither edge is a threefold level that lies clear of the other bands, so no split-off energy is given."]}, "run_times": {"this_property": ["r²SCAN+SOC single point with band energies (14 atoms, 4×4×4 k-mesh, with a search for the band edges over many further k-points): 12 s on 16 vCPUs (AMD EPYC)."]}}